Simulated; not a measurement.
{"formula": "MgNb2Co3Sb3", "space_group": "Cc", "property": "effective masses", "method": {"name": "r²SCAN without spin–orbit coupling or phonons, as the bare bands' conductivity masses, averaged over each edge's carriers at 300 K", "program": "The DFT code and BoltzTraP2 26.3.1"}, "notes": ["A carrier's mass is the harmonic mean over directions.", "The distance to the next band is the least at one k-point, among the states within 0.1 eV of the edge.", "Spin–orbit coupling on its heavy atoms can change the masses markedly.", "Coordinates of k are in the reciprocal axes of the conventional cell."], "caution": "Some of these results are doubtful; see the notes after them.", "values": {"electron_mass_mₑ": 1.9, "electron_masses_by_direction_mₑ": {"at 6° from [101]": 1.4, "along b": 1.6, "at 6° from [10−1]": 5.1}, "electron_density_of_states_mass_mₑ": 3.1, "effective_density_of_conduction_states_at_300_K_per_cm3": 1.4e+20, "conduction_bottom_at": "zone-boundary point k = (0, 1, 0)", "distance_to_the_next_conduction_band_eV": 0.02, "hole_mass_mₑ": 3.3, "hole_masses_by_direction_mₑ": {"at 9° from c": 1.4, "at 9° from the normal to the bc plane": 8.3, "along b": 11}, "hole_density_of_states_mass_mₑ": 6.4, "effective_density_of_valence_states_at_300_K_per_cm3": 4e+20, "valence_top_at": "near k = (0.61, 0.08, −0.06)", "distance_to_the_next_valence_band_eV": 0.03}, "structure": {"cell": {"a": 7.275, "b": 12.602, "c": 7.273, "beta": 109.48}, "sites": [["Mg", "4a", 0, 0.0851, 0], ["Nb", "4a", 0.0005, 0.251, 0.5056], ["Nb", "4a", 0.0061, 0.4167, 0.0054], ["Co", "4a", 0.364, 0.4067, 0.1144], ["Co", "4a", 0.3718, 0.2411, 0.6361], ["Co", "4a", 0.3947, 0.0834, 0.1361], ["Sb", "4a", 0.2441, 0.0792, 0.755], ["Sb", "4a", 0.2502, 0.2475, 0.2569], ["Sb", "4a", 0.2619, 0.4189, 0.7494]], "relaxed_in": "r²SCAN", "starting_structure": "a calculated one from the Open Quantum Materials Database"}, "ground_state": {"method": "r²SCAN", "program": "dft", "energy_above_hull_meV_per_atom": 0, "magnetic_order": "none"}, "notes_on_the_results": {"notes": ["The remaining notes are on the crystal's structure and ground state.", "Without spin–orbit coupling, a narrow gap in r²SCAN of a compound of Sb, Te, Hg or Tl can be too wide as well as too narrow."], "on_the_method": {"known_error": "We have no test on bands as narrow as its holes', whose masses depend strongly on the functional, and whose real carriers often hop as small polarons."}}, "run_times": {"this_property": ["r²SCAN single point with band energies, 5 runs (18 atoms, 36 k-points): from 23 s (bands at 63 k-points) to 1.7 min (bands at 320 k-points) on 16 vCPUs (AMD EPYC), summing to 5.5 min.", "r²SCAN single point with band energies (18 atoms, 36 k-points, bands at 1 k-point): 30 s on 4 vCPUs (AMD EPYC).", "BoltzTraP2, band interpolation and Boltzmann transport (18 atoms, 10 bands, 585 irreducible k-points): 11 s on 4 vCPUs (AMD EPYC).", "Together these used 92 vCPU-minutes."]}}